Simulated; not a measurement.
{"formula": "Ca(XeF2)4(AsF6)2", "space_group": "P2_1", "property": "Bader charges", "method": {"name": "r²SCAN+rVV10, with Bader's analysis of the density", "program": "our DFT code", "known_error": "In our tests on over 100 crystals, our DFT code's and VASP's mean charges of an element differed by 0.01 e in the median, and by about 0.3 e at most, in perchlorates, where our DFT code's match a calculation with all the electrons."}, "notes": ["Sites are numbered by element in the order of the structure's list, and are given only where an element's atoms differ by 0.05 e or more.", "A Bader charge is not an oxidation state: in a salt it's usually smaller, and in an alloy it also counts how the atoms share the space.", "Our own script averages the atoms' charges, and gives any maximum of the density on a bond between two like atoms of a non-metal or metalloid to those atoms.", "The values leave out spin–orbit coupling.", "The remaining notes are on the crystal's structure and ground state.", "The gap of a halide in r²SCAN+rVV10 is typically 25 to 35% too narrow, by our tests.", "With spin–orbit coupling a gap in r²SCAN+rVV10 is usually too narrow, so it needn't be nearer the real one than the gap without."], "caution": "The crystal's structure or ground state is in some doubt; see the notes after the results.", "structure": {"cell": {"a": 8.16, "b": 14.756, "c": 8.323, "beta": 111.69}, "sites": [["Ca", "2a", 0.1465, 0.0032, 0.0857], ["As", "2a", 0.2045, 0.4288, 0.3516], ["As", "2a", 0.2959, 0.1775, 0.7958], ["Xe", "2a", 0.1489, 0.7264, 0.0334], ["Xe", "2a", 0.2712, 0.9144, 0.6015], ["Xe", "2a", 0.327, 0.4502, 0.8813], ["Xe", "2a", 0.5042, 0.1704, 0.4026], ["F", "2a", -0.0049, 0.4297, 0.175], ["F", "2a", 0.0797, 0.6016, 0.9258], ["F", "2a", 0.0891, 0.4194, 0.8841], ["F", "2a", 0.1315, 0.3364, 0.4322], ["F", "2a", 0.1185, 0.5015, 0.4635], ["F", "2a", 0.1277, 0.2554, 0.7535], ["F", "2a", 0.1692, 0.1, 0.8696], ["F", "2a", 0.2005, 0.1327, 0.591], ["F", "2a", 0.2257, 0.8477, 0.1431], ["F", "2a", 0.222, 0.9842, 0.377], ["F", "2a", 0.26, 0.1374, 0.2282], ["F", "2a", 0.2654, 0.5213, 0.2573], ["F", "2a", 0.2853, 0.3576, 0.2318], ["F", "2a", 0.3251, 0.8477, 0.8224], ["F", "2a", 0.2595, 0.7058, 0.4324], ["F", "2a", 0.4064, 0.4286, 0.5222], ["F", "2a", 0.423, 0.2517, 0.7289], ["F", "2a", 0.4372, 0.9886, 0.1257], ["F", "2a", 0.3922, 0.2189, 0.0047], ["F", "2a", 0.4613, 0.0957, 0.8443]], "relaxed_in": "r²SCAN+rVV10", "starting_structure": "a measured one from the Crystallography Open Database"}, "values": {"mean_charges_e": {"Ca": 1.73, "As": 3.26, "Xe": 1.29, "F": -0.67}, "charges_of_unlike_sites_e": {"Xe1": 1.31, "Xe2": 1.28, "Xe3": 1.32, "Xe4": 1.26, "F1": -0.73, "F2": -0.64, "F3": -0.62, "F4": -0.68, "F5": -0.7, "F6": -0.69, "F7": -0.73, "F8": -0.68, "F9": -0.61, "F10": -0.65, "F11": -0.64, "F12": -0.7, "F13": -0.7, "F14": -0.6, "F15": -0.59, "F16": -0.7, "F17": -0.7, "F18": -0.65, "F19": -0.7, "F20": -0.71}, "mean_basin_volumes_Å3": {"Ca": 11.2, "As": 5.0, "Xe": 31.8, "F": 15.0}}, "ground_state": {"method": "r²SCAN+rVV10", "program": "our DFT code", "energy_above_hull_meV_per_atom": 9, "magnetic_order": "none"}, "notes_on_the_results": {"notes": ["The basins leave out 3% of the cell, where the density is under 0.001 electrons per bohr³.", "The remaining notes are on the crystal's structure and ground state.", "The crystal's relaxation moved far from the starting structure.", "Its volume ends 8% smaller than in the measured structure from which it began. The calculation leaves out thermal and zero-point expansion.", "The ground state's band edges weren't searched for again with spin–orbit coupling, so its gap with that may be too wide."]}, "run_times": {"this_property": ["Our DFT code, r²SCAN+rVV10 single point with Bader charges (54 atoms, 48 k-points): 1.9 min on 16 vCPUs (AMD EPYC)."]}}